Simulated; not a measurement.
{"formula": "RhPtBi2", "space_group": "Pm", "property": "orbital make-up of the electronic states", "method": {"name": "r²SCAN, with Löwdin's projections of the states", "program": "our DFT code", "known_error": "In our tests on 61 crystals, our DFT code and VASP agreed within 0.05 eV on a centre and 1 point on a share nine times in ten, but another choice of orbitals often changes a share by 10 to 60% of itself, and typically moves a centre by 0.1 eV, or by 0.3 for an early metal's d and 0.7 for a metal's p."}, "notes": ["Our DFT code projects the states on free atoms' orbitals, made orthogonal by Löwdin's method, and our own script averages over energy, so counts and shares are approximate.", "A shell's centre is the mean energy of the middle 80% of its filled states, over all its element's atoms, and its marks are the means around their 10% and 90% points. Its count includes its share of the bonds, so a formally empty shell has one too.", "Energies are from the Fermi level, and states are counted down to −12 eV, or −17 for Bi 6s and Bi 6p. A shell may have gaps between its marks, so its centre is a mean and needn't be a level. Weight in a distant band can pull a mark far out, and the centre too.", "Densities of states are of both spins, and are converged to about 5%, except beside narrow peaks and in dips. Those at the Fermi level are averaged over about 0.1 eV, so beside a steep edge they take in its tail.", "The rest of the states lies in shells that aren't named, such as most elements' outer s, or in no orbital, as between the atoms. Most metals' empty p shells aren't projected on, so their neighbours' counts and shares take in part of that weight.", "These states are calculated without spin–orbit coupling, which would split Bi 6p and Pt 5d."], "caution": "The crystal's structure or ground state is in some doubt; see the notes after the results.", "structure": {"cell": {"a": 3.991, "b": 3.941, "c": 5.545, "beta": 104.32}, "sites": [["Rh", "1a", 0, 0, 0], ["Pt", "1b", 0.2957, 0.5, 0.3562], ["Bi", "1a", 0.8183, 0, 0.4727], ["Bi", "1b", 0.4909, 0.5, 0.8926]], "relaxed_in": "r²SCAN", "starting_structure": "a calculated one from the Alexandria database"}, "values": {"filled_shells": {"Rh 4d": {"electrons_per_atom": 8.5, "centre_eV": -2.1, "lower_mark_eV": -4.2, "upper_mark_eV": -0.8}, "Pt 5d": {"electrons_per_atom": 9.1, "centre_eV": -3.3, "lower_mark_eV": -4.9, "upper_mark_eV": -1.5}, "Bi 6s": {"electrons_per_atom": 1.8, "centre_eV": -11.16, "lower_mark_eV": -12.6, "upper_mark_eV": -4.9}, "Bi 6p": {"electrons_per_atom": 3.0, "centre_eV": -3.74, "lower_mark_eV": -6.4, "upper_mark_eV": -0.9}}, "states_at_the_fermi_level_per_eV_per_atom": 0.45, "mean_states_per_eV_per_atom_in_ranges_from_the_fermi_level": {"−1.5 to 0 eV": 0.9, "−0.3 to 0 eV": 0.45, "0 to 0.3 eV": 0.45, "0 to 1.5 eV": 0.48}, "shares_at_the_fermi_level_percent": {"Bi 6p": 41, "Rh 4d": 32, "Pt 5d": 14, "Bi 6s": 5, "the rest": 8}, "states_at_the_fermi_level_per_eV_per_atom_of_its_element": {"Rh 4d": 0.58, "Pt 5d": 0.26, "Bi 6s": 0.047, "Bi 6p": 0.37}}, "ground_state": {"method": "r²SCAN", "program": "our DFT code", "energy_above_hull_meV_per_atom": 97, "magnetic_order": "none"}, "notes_on_the_results": {"notes": ["Within 1.5 eV of the Fermi level the density of states, per eV and atom and averaged over about 0.1 eV, is highest (1.67) at −1.10 eV. It stays above half of that from −1.78 to −0.88 eV, which reaches beyond those 1.5 eV. Within 1.5 eV of the Fermi level it is lowest (0.41) at the upper end of that range.", "The remaining notes are on the crystal's structure and ground state.", "The crystal's relaxation moved far from the starting structure.", "Another structure of this formula, one from OQMD in space group P-3m1, lies 91 meV per atom below the crystal."]}, "run_times": {"this_property": ["Our DFT code, r²SCAN single point with density of states (4 atoms, 567 k-points, 3,468-point k-mesh for the density of states): 33 s on 16 vCPUs (Intel Xeon)."]}}